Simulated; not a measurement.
{"formula": "AgMgPO4", "space_group": "I-4", "property": "effective masses", "method": {"name": "r²SCAN without spin–orbit coupling or phonons, as the bare bands' conductivity masses, averaged over each edge's carriers at 300 K", "program": "The DFT code and BoltzTraP2 26.3.1", "known_error": "We have no test on bands as narrow as its holes', whose masses depend strongly on the functional, and whose real carriers often hop as small polarons, while in our tests the electrons' masses of 12 semiconductors were 8% off HSE06's."}, "notes": ["A carrier's mass is the harmonic mean over directions.", "The distance to the next band is the least at one k-point, among the states within 0.1 eV of the edge.", "Coordinates of k are in the reciprocal axes of the conventional cell.", "The remaining notes are on the crystal's structure and ground state.", "r²SCAN puts Cu's and Ag's filled d levels too high, so such a compound's gap is typically 0.8 to 1.5 eV too narrow, and can close."], "caution": "The crystal's structure or ground state is in some doubt; see the notes after the results.", "values": {"electron_mass_mₑ": 0.52, "electron_masses_by_direction_mₑ": {"in the ab plane": 0.51, "along c": 0.52}, "electron_density_of_states_mass_mₑ": 0.51, "effective_density_of_conduction_states_at_300_K_per_cm3": 9.1e+18, "conduction_bottom_at": "Γ", "distance_to_the_next_conduction_band_eV": 4.89, "hole_mass_mₑ": 8.2, "hole_masses_by_direction_mₑ": {"in the ab plane": 11, "along c": 5.5}, "hole_density_of_states_mass_mₑ": 13, "effective_density_of_valence_states_at_300_K_per_cm3": 1.2e+21, "valence_top_at": "zone-boundary point k = (0, 0, 1)", "distance_to_the_next_valence_band_eV": 0.39}, "structure": {"cell": {"a": 5.133, "c": 7.637}, "sites": [["Ag", "2a", 0, 0, 0], ["Mg", "2b", 0, 0, 0.5], ["P", "2c", 0, 0.5, 0.25], ["O", "8g", 0.133, 0.2917, 0.3646]], "relaxed_in": "r²SCAN", "starting_structure": "a calculated one from the Alexandria database"}, "ground_state": {"method": "r²SCAN", "program": "dft", "energy_above_hull_meV_per_atom": 38, "magnetic_order": "none"}, "notes_on_the_results": {"notes": ["The remaining notes are on the crystal's structure and ground state.", "The crystal lies 38 meV per atom above another structure of this formula, one built by analogy with a form of AgCoPO₄, in space group P-1."]}, "run_times": {"this_property": ["r²SCAN single point with band energies, 6 runs (7 atoms, 5×5×5 k-mesh): from 7 s (bands at 1 k-point) to 26 s (bands at 320 k-points) on 4 vCPUs (AMD EPYC), summing to 98 s.", "BoltzTraP2, band interpolation and Boltzmann transport (7 atoms, 3 bands, 409 irreducible k-points): 9 s on 4 vCPUs (AMD EPYC).", "Together these used 7.1 vCPU-minutes."]}}